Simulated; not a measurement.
{"material": "amorphous SiO₂/largely crystalline HfO₂ with an oxide layer of Lu, at 3.6×10¹⁴ cations/cm²", "family": "thinner and thicker dipole layers between amorphous silica and largely crystalline hafnia", "design": {"dopant": "Lu", "codopant": null, "share": 50, "cations": 4}, "added_cations_1e14_per_cm2": {"Lu": 3.63}, "method": "Learned potentials made this structure. NEP89 quenched the two films, and PET-MAD relaxed them, and then, with every mass set to 25 u, melted the middle of the stack at 5000 K, held it at 3200 K for 4.5 ps, cooled it to 1400 K in 9 ps and then to 100 K, and relaxed it. r²SCAN at 500 eV (PAW, Γ point, dipole correction) then relaxed it for up to 12 steps, towards 0.12 eV/Å. Atoms tagged 0 stayed where the potentials put them, and those tagged 2 moved as one body. The undoped stacks' and crystalline oxides' values were calculated beforehand in the DFT code, with the same PAW files. A threshold shift is the vacuum step of a blank, which is the same stack with a layer of HfO₂, less this stack's. The blank's layer has as many cations as this one. What HSE06 adds to the blank is taken from a blank with eight. No cell was tested for whether bonds still join the silica to the hafnia.", "check_against_measurements": "At this dose the method failed its check. With La, Al and Y, mean shifts from the blank were 0.165 V off, where predicting no shift gives 0.166, though the three came out in the measured order. From the stack with no layer, which wasn't the check's zero, they were 0.05 V off. The measured values were interpolated or scaled from other doses, and the other elements and quantities are unchecked at this one. No measured shift was compared for Lu.", "limits": "There is no silicon channel, gate metal or fixed charge, and the layer was put at the interface by hand. The potentials have no explicit long-range electrostatics. PET-MAD's energies favour large dipoles more than r²SCAN's do, so it probably exaggerates differences between layers. The slab's free faces can set its gap. The melt's height is fixed by an assumed volume for each oxide, which the added thickness mostly repeats.", "note": "This is one small glass. Its step scatters from glass to glass by 0.6 to 1.2 V, depending on the layer, so only the mean of many is a prediction. A state's shares are as the DFT code divides it among the atoms, and another division would give other shares.", "zero_of_the_shifts": "The blank only adds HfO₂ to HfO₂, which should shift nothing, yet its vacuum step lies 0.21 ± 0.05 V from that of the stack with no layer, for an unknown cause. So the zero of these shifts is unsure by about that much, and those from the blank were mostly more negative than the measured ones. This layer's mean shift is negative from the blank and positive from the stack with no layer, so the calculation doesn't show which way it moves a threshold.", "threshold_shift_of_all_cells_V": {"mean": -0.047, "standard_error": 0.087, "cells": 128, "mean_from_the_stack_with_no_layer": 0.166}, "r2SCAN": {"vacuum_step_hafnia_less_silica_eV": -0.938, "slab_gap_eV": 4.244, "highest_filled_state_shares": {"O": 0.94, "Si": 0.02, "Hf": 0.01, "Lu": 0.03}, "lowest_empty_state_shares": {"O": 0.39, "Si": 0.0, "Hf": 0.61, "Lu": 0.0}, "threshold_shift_V": 0.275, "largest_force_left_eV_per_angstrom": 0.087, "dopants": {"Lu": {"effective_coordination_number": 5.36, "oxygen_bond_angstrom": 2.215, "share_of_its_oxygens_on_Si": 0.47, "share_of_its_oxygens_on_Hf": 0.59}}, "Si_O_Si_bridges": 41, "oxygens_on_one_Si": 13, "O_O_bonds": 0}, "structure_from_the_learned_potentials": {"cell_angstrom": [10.5, 10.5, 28.0], "elements": "O Si Si O Si Si O O O O O O O O Si Si O Si O O Si O Si O O O O O O O O O Si Si Si Si O Si O O O O O O O O O Si Si Si O O Si O Si Si Si O O Si O Si O O O O O O O O Si O O O O Hf O Hf Hf O O Hf O O Hf O O O O O O O O O Hf O O O O Hf Hf O Hf Hf Hf O O Hf O Hf O O Hf Hf Hf O Hf O Hf Hf O Hf O O O O O O O O O O O O Hf O O Hf O O Hf Hf O O O O Lu O Lu Lu O O Lu O", "tags": "0011110101001001111010101000011110000011100111111000010001011110000010012121122121112112222211121212122112222122222112121111111221211112222112121111111111", "positions_angstrom": [[3.792, 8.636, 7.826], [7.759, 6.128, 6.093], [8.904, 0.959, 9.062], [3.284, 10.413, 10.365], [10.29, 8.803, 8.926], [0.355, 9.472, 11.782], [2.529, 9.743, 5.897], [3.979, 5.112, 10.002], [0.84, 8.974, 7.701], [9.646, 7.346, 9.141], [9.82, 1.981, 8.229], [0.315, 0.647, 6.209], [0.63, 9.183, 10.222], [5.934, 2.507, 5.803], [5.158, 8.145, 8.568], [10.031, 0.96, 14.958], [8.013, 3.628, 12.175], [3.174, 1.089, 9.237], [2.436, 3.995, 16.838], [5.305, 6.587, 8.185], [2.664, 0.915, 11.538], [7.894, 6.068, 7.704], [4.73, 5.199, 11.44], [7.062, 10.428, 5.757], [6.631, 3.014, 9.844], [6.581, 5.103, 5.645], [7.075, 1.338, 7.955], [5.059, 8.904, 5.52], [7.426, 7.683, 5.684], [5.03, 8.294, 10.162], [0.828, 8.338, 12.822], [6.061, 2.411, 13.153], [7.459, 4.136, 10.719], [0.003, 4.905, 6.232], [1.467, 10.311, 6.982], [2.9, 5.617, 6.026], [6.392, 8.9, 7.825], [5.436, 4.038, 6.111], [4.528, 6.646, 12.195], [6.173, 8.514, 12.587], [6.281, 0.503, 10.481], [0.161, 3.307, 6.079], [8.515, 2.015, 5.906], [6.312, 5.228, 11.062], [1.244, 0.346, 12.082], [8.814, 1.335, 10.562], [4.177, 4.028, 12.396], [7.148, 3.628, 13.613], [6.058, 1.561, 9.334], [7.073, 1.446, 6.337], [10.377, 5.223, 7.831], [4.625, 1.343, 8.535], [3.629, 8.592, 6.19], [8.65, 4.891, 9.885], [6.535, 8.962, 6.186], [9.963, 1.967, 6.609], [4.356, 5.309, 8.45], [3.57, 1.458, 12.764], [9.2, 5.596, 5.511], [4.441, 2.711, 13.355], [2.597, 2.142, 10.374], [4.75, 8.293, 11.768], [9.1, 9.92, 8.653], [1.372, 5.433, 5.558], [4.016, 4.548, 5.439], [2.956, 5.472, 7.652], [5.168, 4.098, 7.726], [2.117, 0.875, 8.056], [7.699, 7.684, 14.921], [3.246, 7.139, 5.619], [9.157, 5.873, 8.684], [3.568, 9.052, 12.501], [4.291, 7.48, 22.561], [9.38, 1.074, 16.508], [0.794, 10.294, 22.516], [6.05, 0.202, 18.411], [5.686, 6.754, 17.374], [0.793, 3.674, 21.026], [4.294, 8.926, 21.039], [5.995, 1.497, 16.758], [6.045, 5.089, 20.544], [2.396, 5.153, 18.429], [0.509, 6.262, 18.114], [8.773, 0.498, 14.046], [4.292, 3.673, 21.028], [9.58, 3.702, 16.974], [4.306, 1.328, 18.636], [6.045, 10.339, 20.554], [0.792, 5.039, 22.501], [7.791, 10.293, 22.515], [7.795, 5.04, 22.501], [2.543, 5.088, 20.545], [4.279, 4.21, 18.759], [9.599, 8.865, 16.92], [2.584, 0.172, 18.374], [7.79, 2.236, 22.557], [6.119, 3.975, 16.867], [7.79, 7.48, 22.559], [7.872, 1.193, 18.477], [6.042, 6.335, 22.131], [6.045, 7.069, 14.036], [4.291, 2.234, 22.559], [0.793, 8.927, 21.041], [0.91, 2.615, 16.884], [7.737, 2.611, 16.876], [2.544, 2.559, 20.744], [9.543, 7.813, 20.749], [7.793, 8.926, 21.04], [9.542, 10.339, 20.559], [6.209, 5.159, 18.416], [6.042, 7.812, 20.748], [2.542, 10.34, 20.556], [9.542, 6.334, 22.131], [9.541, 1.092, 22.14], [2.542, 6.335, 22.131], [0.86, 9.193, 18.881], [9.529, 4.966, 18.477], [0.793, 2.236, 22.555], [9.517, 10.438, 18.346], [6.042, 1.088, 22.138], [5.994, 9.374, 16.9], [1.002, 7.958, 17.178], [4.404, 7.76, 14.995], [2.584, 9.313, 16.701], [0.833, 3.85, 18.93], [4.185, 2.929, 14.906], [7.76, 3.8, 18.89], [9.542, 2.56, 20.745], [4.297, 10.292, 22.513], [2.876, 6.912, 17.667], [4.294, 5.039, 22.501], [0.88, 7.57, 15.257], [8.028, 6.242, 18.22], [0.721, 1.169, 18.382], [4.346, 8.182, 17.022], [9.544, 5.088, 20.543], [6.041, 2.56, 20.744], [7.792, 3.675, 21.026], [2.543, 7.814, 20.749], [2.652, 1.472, 16.783], [4.319, 2.71, 16.908], [2.543, 1.09, 22.139], [7.792, 9.204, 18.917], [0.793, 7.48, 22.56], [9.255, 9.463, 12.075], [0.56, 10.188, 14.838], [7.612, 7.979, 17.127], [6.476, 5.106, 13.846], [7.7, 0.435, 12.144], [2.344, 8.897, 14.27], [0.446, 2.288, 14.963], [7.903, 3.076, 14.897], [9.655, 8.643, 14.311], [4.245, 9.233, 18.862]]}, "structure_after_r2SCAN": {"cell_angstrom": [10.5, 10.5, 28.0], "elements": "O Si Si O Si Si O O O O O O O O Si Si O Si O O Si O Si O O O O O O O O O Si Si Si Si O Si O O O O O O O O O Si Si Si O O Si O Si Si Si O O Si O Si O O O O O O O O Si O O O O Hf O Hf Hf O O Hf O O Hf O O O O O O O O O Hf O O O O Hf Hf O Hf Hf Hf O O Hf O Hf O O Hf Hf Hf O Hf O Hf Hf O Hf O O O O O O O O O O O O Hf O O Hf O O Hf Hf O O O O Lu O Lu Lu O O Lu O", "tags": "0011110101001001111010101000011110000011100111111000010001011110000010012121122121112112222211121212122112222122222112121111111221211112222112121111111111", "positions_angstrom": [[3.792, 8.636, 7.826], [7.759, 6.128, 6.093], [8.901, 0.935, 9.04], [3.259, 10.482, 10.385], [10.276, 8.808, 8.904], [0.428, 9.482, 11.753], [2.529, 9.743, 5.897], [3.965, 5.193, 10.004], [0.84, 8.974, 7.701], [9.642, 7.351, 9.142], [9.82, 1.981, 8.229], [0.315, 0.647, 6.209], [0.623, 9.241, 10.178], [5.934, 2.507, 5.803], [5.158, 8.145, 8.568], [10.062, 0.985, 14.808], [8.055, 3.699, 12.125], [3.169, 1.123, 9.226], [2.506, 4.064, 16.713], [5.305, 6.587, 8.185], [2.627, 1.033, 11.509], [7.894, 6.068, 7.704], [4.762, 5.292, 11.413], [7.062, 10.428, 5.757], [6.642, 3.009, 9.831], [6.581, 5.103, 5.645], [7.075, 1.338, 7.955], [5.059, 8.904, 5.52], [7.426, 7.683, 5.684], [5.074, 8.356, 10.144], [1.038, 8.37, 12.742], [6.043, 2.518, 13.074], [7.466, 4.147, 10.682], [0.003, 4.905, 6.232], [1.467, 10.311, 6.982], [2.9, 5.617, 6.026], [6.392, 8.9, 7.825], [5.436, 4.038, 6.111], [4.658, 6.758, 12.172], [6.329, 8.628, 12.505], [6.24, 0.488, 10.474], [0.161, 3.307, 6.079], [8.515, 2.015, 5.906], [6.325, 5.259, 10.985], [1.219, 0.417, 12.036], [8.792, 1.2, 10.558], [4.167, 4.162, 12.381], [7.18, 3.666, 13.532], [6.056, 1.558, 9.336], [7.073, 1.446, 6.337], [10.377, 5.223, 7.831], [4.625, 1.343, 8.535], [3.629, 8.592, 6.19], [8.669, 4.878, 9.862], [6.535, 8.962, 6.186], [9.963, 1.967, 6.609], [4.356, 5.309, 8.45], [3.528, 1.596, 12.726], [9.2, 5.596, 5.511], [4.441, 2.827, 13.3], [2.576, 2.218, 10.313], [4.866, 8.403, 11.743], [9.085, 9.906, 8.577], [1.372, 5.433, 5.558], [4.016, 4.548, 5.439], [2.956, 5.472, 7.652], [5.168, 4.098, 7.726], [2.117, 0.875, 8.056], [7.807, 7.699, 14.822], [3.246, 7.139, 5.619], [9.157, 5.873, 8.684], [3.743, 9.191, 12.517], [4.392, 7.55, 22.437], [9.413, 1.083, 16.357], [0.895, 10.364, 22.392], [6.141, 0.264, 18.293], [5.784, 6.827, 17.321], [0.894, 3.745, 20.902], [4.395, 8.996, 20.915], [6.072, 1.561, 16.659], [6.146, 5.16, 20.42], [2.487, 5.2, 18.309], [0.613, 6.288, 17.989], [8.799, 0.606, 13.883], [4.394, 3.744, 20.904], [9.681, 3.726, 16.848], [4.391, 1.392, 18.534], [6.146, 10.41, 20.43], [0.893, 5.11, 22.377], [7.892, 10.364, 22.392], [7.896, 5.111, 22.377], [2.644, 5.158, 20.421], [4.375, 4.254, 18.634], [9.717, 8.877, 16.788], [2.674, 0.239, 18.253], [7.892, 2.306, 22.433], [6.217, 4.04, 16.75], [7.892, 7.551, 22.436], [7.967, 1.243, 18.364], [6.143, 6.406, 22.007], [6.145, 7.112, 13.956], [4.392, 2.304, 22.435], [0.894, 8.998, 20.917], [1.009, 2.659, 16.717], [7.826, 2.657, 16.76], [2.645, 2.63, 20.62], [9.644, 7.883, 20.626], [7.894, 8.997, 20.916], [9.643, 10.41, 20.436], [6.321, 5.206, 18.298], [6.143, 7.883, 20.624], [2.643, 10.411, 20.433], [9.643, 6.405, 22.007], [9.642, 1.163, 22.016], [2.644, 6.406, 22.007], [0.963, 9.259, 18.761], [9.636, 4.985, 18.352], [0.894, 2.306, 22.432], [9.604, 10.487, 18.201], [6.143, 1.159, 22.014], [6.093, 9.441, 16.778], [1.128, 7.992, 17.108], [4.533, 7.805, 14.918], [2.692, 9.374, 16.585], [0.934, 3.891, 18.813], [4.221, 3.039, 14.852], [7.865, 3.845, 18.772], [9.643, 2.631, 20.622], [4.398, 10.362, 22.389], [2.982, 6.98, 17.603], [4.395, 5.11, 22.378], [1.056, 7.578, 15.188], [8.146, 6.257, 18.038], [0.795, 1.219, 18.215], [4.455, 8.239, 16.937], [9.645, 5.158, 20.42], [6.142, 2.631, 20.621], [7.892, 3.745, 20.903], [2.644, 7.884, 20.625], [2.756, 1.527, 16.666], [4.41, 2.784, 16.834], [2.644, 1.161, 22.015], [7.896, 9.255, 18.793], [0.894, 7.55, 22.436], [9.345, 9.311, 12.107], [0.583, 10.204, 14.717], [7.71, 8.028, 17.019], [6.533, 5.16, 13.779], [7.678, 0.158, 12.116], [2.476, 8.986, 14.227], [0.511, 2.296, 14.822], [7.958, 3.127, 14.801], [9.827, 8.523, 14.27], [4.348, 9.305, 18.746]]}, "run_times": ["melt and quench of 2 cells with the learned potential PET-MAD, 64 runs (154 atoms): 1,735 to 4,875 s each on 4 vCPUs (AMD EPYC, Intel Xeon).", "r²SCAN relaxation, 128 runs (154 atoms): 93 to 988 s each on 16 vCPUs (AMD EPYC, Intel Xeon).", "HSE06 single point, 4 runs (154 atoms): 385 to 633 s each on 16 vCPUs (AMD EPYC, Intel Xeon)."]}